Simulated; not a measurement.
{"formula": "NaB15", "space_group": "I2_12_12_1", "property": "spin–orbit splittings at the band edges", "method": {"name": "r²SCAN with spin–orbit coupling", "program": "dft", "known_error": "In our tests on 11 semiconductors with no atom heavier than tellurium, r²SCAN's split-off energies were typically 5% under the measured ones (in Carrier and Wei, arXiv:cond-mat/0403409), while its gaps are usually too narrow, and its spin splittings have had only one test against measurement (Sakano et al., arXiv:1205.3005)."}, "notes": ["The bands, and so the gap, were made self-consistent with spin–orbit coupling, with no atom moved.", "Coordinates of k are in the reciprocal axes of the conventional cell.", "The remaining notes are on the crystal's structure and ground state.", "The gap in r²SCAN is typically 20 to 30% too narrow, by our tests."], "structure": {"cell": {"a": 5.691, "b": 8.214, "c": 10.393}, "sites": [["Na", "4b", 0.25, 0.1491, 0], ["B", "4c", 0, 0.25, 0.3649], ["B", "8d", 0.004, 0.4611, 0.3325], ["B", "8d", 0.022, 0.047, 0.6709], ["B", "8d", 0.081, 0.3391, 0.8108], ["B", "8d", 0.0947, 0.3375, 0.191], ["B", "8d", 0.2319, 0.3368, 0.6601], ["B", "8d", 0.2384, 0.4684, 0.9172], ["B", "8d", 0.2413, 0.1368, 0.4133]], "relaxed_in": "r²SCAN", "starting_structure": "a calculated one from the Open Quantum Materials Database"}, "values": {"r²SCAN_gap_without_the_coupling_eV": 1.59, "r²SCAN_gap_with_the_coupling_eV": 1.59, "valence_top_at": "near k = (0, 0.52, 0.02)", "conduction_bottom_at": "near k = (0.3, 0, 0)", "valence_spin_splitting_meV": 1, "conduction_spin_splitting_meV": 0}, "ground_state": {"method": "r²SCAN", "program": "dft", "energy_above_hull_meV_per_atom": 0, "magnetic_order": "none"}, "notes_on_the_results": {"notes": ["Without the coupling, neither edge is a threefold level that lies clear of the other bands, so no split-off energy is given.", "Spins at the valence edge: the band's two branches lie within 1 meV of each other. The edge is a valley away from the k-points at which time reversal makes them meet, so it has no linear coefficient.", "Spins at the conduction edge: the band's two branches lie within 1 meV of each other. The edge is a valley away from the k-points at which time reversal makes them meet, so it has no linear coefficient."]}, "run_times": {"this_property": ["r²SCAN+SOC single point with band energies (32 atoms, 45 k-points, with a search for the band edges over many further k-points): 64 s on 16 vCPUs (Intel Xeon)."]}}